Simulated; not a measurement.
{"formula": "La2MgAlTe5", "space_group": "Cmc2_1", "property": "orbital make-up of the electronic states", "method": {"name": "r²SCAN+rVV10, with Löwdin's projections of the states", "program": "our DFT code", "known_error": "In our tests on 61 crystals, our DFT code and VASP agreed within 0.05 eV on a centre and 1 point on a share nine times in ten, but another choice of orbitals often changes a share by 10 to 60% of itself, and typically moves a centre by 0.1 eV, or by 0.3 for an early metal's d and 0.7 for a metal's p."}, "notes": ["Our DFT code projects the states on free atoms' orbitals, made orthogonal by Löwdin's method, and our own script averages over energy, so counts and shares are approximate.", "A shell's centre is the mean energy of the middle 80% of its filled states, over all its element's atoms, and its marks are the means around their 10% and 90% points. Its count includes its share of the bonds, so a formally empty shell has one too.", "Energies are from the Fermi level, and states are counted down to −12 eV, or −17 for La 5d, Al 3p, Te 5s and Te 5p. A shell may have gaps between its marks, so its centre is a mean and needn't be a level. Weight in a distant band can pull a mark far out, and the centre too.", "Densities of states are of both spins, and are converged to about 5%, except beside narrow peaks and in dips. Those at the Fermi level are averaged over about 0.1 eV, so beside a steep edge they take in its tail.", "The rest of the states lies in shells that aren't named, such as most elements' outer s, or in no orbital, as between the atoms. Most metals' empty p shells aren't projected on, so their neighbours' counts and shares take in part of that weight.", "The d shell of La is wide enough to take in part of the neighbours' states, so its weight in the filled states and at the Fermi level can be too high.", "The f shell of La is empty in the free atom, so its count is mixed in from other states, and its weight in the filled states and at the Fermi level depends much on the projection.", "These states are calculated without spin–orbit coupling, which would split Te 5p."], "values": {"filled_shells": {"La 5d": {"electrons_per_atom": 2.0, "centre_eV": null, "lower_mark_eV": null, "upper_mark_eV": -0.8}, "La 4f": {"electrons_per_atom": 0.2, "centre_eV": -2.65, "lower_mark_eV": -4.5, "upper_mark_eV": -0.2}, "Al 3p": {"electrons_per_atom": 1.9, "centre_eV": null, "lower_mark_eV": null, "upper_mark_eV": -3.1}, "Te 5s": {"electrons_per_atom": 1.7, "centre_eV": -12.45, "lower_mark_eV": -13.3, "upper_mark_eV": -10.3}, "Te 5p": {"electrons_per_atom": 4.6, "centre_eV": -4.0, "lower_mark_eV": -6.0, "upper_mark_eV": -2.6}}, "states_at_the_fermi_level_per_eV_per_atom": 0.25, "mean_states_per_eV_per_atom_in_ranges_from_the_fermi_level": {"−1.5 to 0 eV": 0.074, "−0.3 to 0 eV": 0.21, "0 to 0.3 eV": 0.34, "0 to 1.5 eV": 2.69}, "shares_at_the_fermi_level_percent": {"La 5d": 49, "La 4f": 13, "Te 5p": 9, "Al 3p": 6, "Te 5s": 3, "the rest": 20}, "states_at_the_fermi_level_per_eV_per_atom_of_its_element": {"La 5d": 0.55, "La 4f": 0.15, "Al 3p": 0.13, "Te 5s": 0.011, "Te 5p": 0.042}}, "structure": {"cell": {"a": 4.344, "b": 19.307, "c": 13.036}, "sites": [["La", "4a", 0, 0.1165, 0], ["La", "4a", 0, 0.1292, 0.3681], ["Mg", "4a", 0, 0.208, 0.6583], ["Al", "4a", 0, 0.434, 0.2301], ["Te", "4a", 0, 0.0463, 0.6205], ["Te", "4a", 0, 0.2876, 0.0101], ["Te", "4a", 0, 0.3118, 0.3184], ["Te", "4a", 0, 0.3561, 0.6805], ["Te", "4a", 0, 0.5013, 0.4015]], "relaxed_in": "r²SCAN+rVV10", "starting_structure": "a calculated one from the Alexandria database"}, "ground_state": {"method": "r²SCAN+rVV10", "program": "our DFT code", "energy_above_hull_meV_per_atom": 93, "magnetic_order": "none"}, "notes_on_the_results": {"notes": ["Part of La 5d lies far down, among the s bands, which pull its lower mark down to −10.0 eV, and can pull its centre too, which comes out at −3.97 eV, so neither is given as a value.", "Part of Al 3p lies far down, among the s bands, which pull its lower mark down to −12.9 eV, and can pull its centre too, which comes out at −6.85 eV, so neither is given as a value.", "Within 1.5 eV of the Fermi level the density of states, per eV and atom and averaged over about 0.1 eV, is highest (8.55) at +0.95 eV. It stays above half of that from +0.73 to +1.08 eV. Unaveraged, it is under 0.002, as in a gap or a very light band, from about −1.88 to −0.83 eV."]}, "run_times": {"this_property": ["Our DFT code, r²SCAN+rVV10 single point with density of states (18 atoms, 243 k-points, 1,280-point k-mesh for the density of states): 6.5 min on 16 vCPUs (Intel Xeon)."]}}